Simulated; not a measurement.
{"series": "Permittivity and gap: rutile TiO₂ with 4 M for Ti and 2 O vacancies in 8 formula units, in the lowest arrangement found, stress-free", "what_changes": "M", "about": "These values are gathered from the members' own records, and the series may have further members that aren't given here. A pair of members is compared in the methods that have both. The methods disagree on it if two put it in opposite orders, each by more than any stated margin, and it's otherwise too close to tell if one is within that margin. Signs are counted likewise. A percentage is null where the mean size is within the margin. Agreement between methods doesn't show that they're right.", "quantities": [{"quantity": "1000 over the mean static permittivity", "methods_and_checks": ["DFT in VASP at 0 K, in small ordered cells, from structures that the learned potential PET-MAD proposed. Each functional has its own relaxations. A ferroelectric cell's permittivity is that of one frozen domain. So a dopant or strain that makes it more polar can lower it here, and yet raise it at room temperature, by bringing the Curie point nearer. No such permittivity has a check against measurements. Of the checks against measurements that bear on such cells, r²SCAN+rVV10 passed 1 and missed 3, as the members' records say. It missed the check of changes with doping and alloying. A doped cell is one arrangement in one shape of cell, either of which can decide the sign of a change. Undoped rutile TiO₂ is much too soft here. Its permittivity in r²SCAN+rVV10 is about 270 along a and 440 along c, against a measured 90 and 167 at room temperature, and 115 and 251 at 4 K (Samara and Peercy). So it probably turns polar too readily with strain or dopants. In PBEsol even the stress-free crystal distorts, by its vibration at (½, ½, ¼), which the real one doesn't."], "members": [{"member": "Al", "note": "As the cell repeats, its added Al atoms form an endless network of sites under 4.7 Å apart. By formal charges, its ions' shifts give a polarisation in µC/cm² of 9.9 in r²SCAN+rVV10, 10.6 in PBEsol and 9.9 in the LDA. Its own record lists a doubt.", "r²SCAN+rVV10": 43.0, "PBEsol": 40.9, "LDA": 42.6}, {"member": "Ga", "note": "As the cell repeats, its added Ga atoms form an endless network of sites under 4.7 Å apart. By formal charges, its ions' shifts give a polarisation in µC/cm² of 8.9 in r²SCAN+rVV10, 9.6 in PBEsol and 8.9 in the LDA. Its own record lists a doubt.", "r²SCAN+rVV10": 36.2, "PBEsol": 34.4, "LDA": 36.0}, {"member": "In", "note": "As the cell repeats, its added In atoms form an endless network of sites under 4.7 Å apart. Its own record lists a doubt.", "r²SCAN+rVV10": 53.9, "PBEsol": 51.2, "LDA": 54.9}, {"member": "La", "note": "As the cell repeats, its added La atoms form endless sheets of sites under 4.7 Å apart. By formal charges, its ions' shifts give a polarisation in µC/cm² of 28.8 in r²SCAN+rVV10, 28.7 in PBEsol and 30.1 in the LDA. Its own record lists a doubt.", "r²SCAN+rVV10": 43.0, "PBEsol": 42.7, "LDA": 45.8}, {"member": "Sc", "note": "As the cell repeats, its added Sc atoms form an endless network of sites under 4.7 Å apart. By formal charges, its ions' shifts give a polarisation in µC/cm² of 17.2 in PBEsol. Its own record lists a doubt.", "PBEsol": 41.0}, {"member": "Y", "note": "As the cell repeats, its added Y atoms form an endless network of sites under 4.7 Å apart. By formal charges, its ions' shifts give a polarisation in µC/cm² of 29.9 in PBEsol. Its own record lists a doubt.", "PBEsol": 57.9}], "agreement": {"margin": 0.6, "all methods": {"on_each_member's_sign": {"agree": 4, "disagree": 0}, "on_each_pair's_order": {"agree": 5, "disagree": 0, "too_close_to_tell": 1}}, "r²SCAN+rVV10 against PBEsol": {"on_each_member's_sign": {"agree": 4, "disagree": 0}, "on_each_pair's_order": {"agree": 5, "disagree": 0, "too_close_to_tell": 1}, "mean_difference": 1.72, "mean_absolute_difference_as_percent_of_the_mean_size": 4.1, "mean_absolute_difference_in_changes_between_members_as_percent_of_their_mean_size": 14.4}, "LDA against PBEsol": {"on_each_member's_sign": {"agree": 4, "disagree": 0}, "on_each_pair's_order": {"agree": 6, "disagree": 0}, "mean_difference": 2.52, "mean_absolute_difference_as_percent_of_the_mean_size": 6.0, "mean_absolute_difference_in_changes_between_members_as_percent_of_their_mean_size": 14.8}}}, {"quantity": "the permittivity between fields of ±1 MV/cm along the most polarisable axis", "methods_and_checks": ["DFT in VASP at 0 K, in small ordered cells, from structures that the learned potential PET-MAD proposed. Each functional has its own relaxations. Of the checks against measurements that bear on such cells, r²SCAN+rVV10 passed none and missed 1, as the members' records say. A doped cell is one arrangement in one shape of cell, either of which can decide the sign of a change."], "members": [{"member": "Al", "note": "As the cell repeats, its added Al atoms form an endless network of sites under 4.7 Å apart. Its own record lists a doubt.", "r²SCAN+rVV10": 26.2, "PBEsol": 27.5, "LDA": 26.4}, {"member": "Ga", "note": "As the cell repeats, its added Ga atoms form an endless network of sites under 4.7 Å apart. Its own record lists a doubt.", "r²SCAN+rVV10": 30.0, "PBEsol": 32.3, "LDA": 30.3}, {"member": "In", "note": "As the cell repeats, its added In atoms form an endless network of sites under 4.7 Å apart. Its own record lists a doubt.", "r²SCAN+rVV10": 25.6, "PBEsol": 27.0, "LDA": 24.2}, {"member": "La", "note": "As the cell repeats, its added La atoms form endless sheets of sites under 4.7 Å apart. Its own record lists a doubt.", "r²SCAN+rVV10": 25.4, "PBEsol": 25.3, "LDA": 23.6}, {"member": "Sc", "note": "As the cell repeats, its added Sc atoms form an endless network of sites under 4.7 Å apart. Its own record lists a doubt.", "PBEsol": 27.2}, {"member": "Y", "note": "As the cell repeats, its added Y atoms form an endless network of sites under 4.7 Å apart. Its own record lists a doubt.", "PBEsol": 19.8}], "agreement": {"margin": 0.9, "all methods": {"on_each_member's_sign": {"agree": 4, "disagree": 0}, "on_each_pair's_order": {"agree": 3, "disagree": 0, "too_close_to_tell": 3}}, "r²SCAN+rVV10 against PBEsol": {"on_each_member's_sign": {"agree": 4, "disagree": 0}, "on_each_pair's_order": {"agree": 3, "disagree": 0, "too_close_to_tell": 3}, "mean_difference": -1.22, "mean_absolute_difference_as_percent_of_the_mean_size": 4.5, "mean_absolute_difference_in_changes_between_members_as_percent_of_their_mean_size": 34.0}, "LDA against PBEsol": {"on_each_member's_sign": {"agree": 4, "disagree": 0}, "on_each_pair's_order": {"agree": 4, "disagree": 0, "too_close_to_tell": 2}, "mean_difference": -1.9, "mean_absolute_difference_as_percent_of_the_mean_size": 6.8, "mean_absolute_difference_in_changes_between_members_as_percent_of_their_mean_size": 25.1}}}, {"quantity": "the gap, in eV", "methods_and_checks": ["DFT in VASP at 0 K, in small ordered cells, from structures that the learned potential PET-MAD proposed. Each functional has its own relaxations, but for the hybrids and any G₀W₀, which are on the r²SCAN+rVV10 structures. Of the checks against measurements that bear on such cells, HSE06 passed 1 and missed none, as the members' records say. A doped cell is one arrangement in one shape of cell, either of which can decide the sign of a change."], "members": [{"member": "Al", "note": "As the cell repeats, its added Al atoms form an endless network of sites under 4.7 Å apart. Its own record lists a doubt.", "r²SCAN+rVV10": 2.84, "PBEsol": 2.45, "LDA": 2.43, "HSE06": 4.12, "dielectric-dependent hybrid": 4.44}, {"member": "Ga", "note": "As the cell repeats, its added Ga atoms form an endless network of sites under 4.7 Å apart. Its own record lists a doubt.", "r²SCAN+rVV10": 2.71, "PBEsol": 2.28, "LDA": 2.27, "HSE06": 3.98, "dielectric-dependent hybrid": 4.11}, {"member": "In", "note": "As the cell repeats, its added In atoms form an endless network of sites under 4.7 Å apart. Its own record lists a doubt.", "r²SCAN+rVV10": 3.17, "PBEsol": 2.69, "LDA": 2.65, "HSE06": 4.48, "dielectric-dependent hybrid": 4.77}, {"member": "La", "note": "As the cell repeats, its added La atoms form endless sheets of sites under 4.7 Å apart. Its own record lists a doubt.", "r²SCAN+rVV10": 3.35, "PBEsol": 2.9, "LDA": 2.88, "HSE06": 4.56, "dielectric-dependent hybrid": 4.85}, {"member": "Sc", "note": "As the cell repeats, its added Sc atoms form an endless network of sites under 4.7 Å apart. Its own record lists a doubt.", "PBEsol": 2.88}, {"member": "Y", "note": "As the cell repeats, its added Y atoms form an endless network of sites under 4.7 Å apart. Its own record lists a doubt.", "PBEsol": 3.15}], "agreement": {"margin": 0.02, "all methods": {"on_each_member's_sign": {"agree": 4, "disagree": 0}, "on_each_pair's_order": {"agree": 6, "disagree": 0}}, "r²SCAN+rVV10 against PBEsol": {"on_each_member's_sign": {"agree": 4, "disagree": 0}, "on_each_pair's_order": {"agree": 6, "disagree": 0}, "mean_difference": 0.438, "mean_absolute_difference_as_percent_of_the_mean_size": 17.0, "mean_absolute_difference_in_changes_between_members_as_percent_of_their_mean_size": 13.8}, "LDA against PBEsol": {"on_each_member's_sign": {"agree": 4, "disagree": 0}, "on_each_pair's_order": {"agree": 6, "disagree": 0}, "mean_difference": -0.0225, "mean_absolute_difference_as_percent_of_the_mean_size": 0.9, "mean_absolute_difference_in_changes_between_members_as_percent_of_their_mean_size": 4.3}, "HSE06 against PBEsol": {"on_each_member's_sign": {"agree": 4, "disagree": 0}, "on_each_pair's_order": {"agree": 6, "disagree": 0}, "mean_difference": 1.71, "mean_absolute_difference_as_percent_of_the_mean_size": 66.1, "mean_absolute_difference_in_changes_between_members_as_percent_of_their_mean_size": 20.0}, "dielectric-dependent hybrid against PBEsol": {"on_each_member's_sign": {"agree": 4, "disagree": 0}, "on_each_pair's_order": {"agree": 6, "disagree": 0}, "mean_difference": 1.96, "mean_absolute_difference_as_percent_of_the_mean_size": 76.1, "mean_absolute_difference_in_changes_between_members_as_percent_of_their_mean_size": 37.6}}}]}